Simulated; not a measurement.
{"formula": "K2MnBr4Cl2", "space_group": "C2/m", "property": "magnetocrystalline anisotropy and orbital moments", "method": {"name": "r²SCAN with spin–orbit coupling, in the projected form, by second variation", "program": "dft", "known_error": "On insulators with first-row d³ or high-spin d⁵ ions in our tests, it missed the measured anisotropy by up to 0.35 meV per magnetic atom. On eight of those in the DFT code, second variation missed by up to 0.13 meV, which was half of that crystal's measured value, and gave the wrong sign for one with a tiny anisotropy. r²SCAN has no unique form for spins that can tilt. On 60 random magnets with small cells, in the DFT code but with older PAW data and coarser k-meshes, the spin–orbit part in its multicollinear form, which we trust less, differed from the projected form's by a median of 21%, and had the other sign for 6. In the projected form, second variation came within 10% of self-consistent runs for 56 of the 58 of those that had both."}, "notes": ["These values belong to the calculated collinear order, which may well not be the real one, and another order would have others.", "In the calculated order, spins are opposed in half of the Mn–Mn pairs at 6.99 Å and in half at 7.01 Å. The real crystal's pattern can be another.", "None of the insulators with first-row d³ or high-spin d⁵ ions that we set against measurement had a measured anisotropy over 0.3 meV per magnetic atom. Where the calculated one was larger, PBE and r²SCAN have differed by as much as a factor of two or three.", "The anisotropy is for 0 K, and includes the dipolar energy. We haven't tested the orbital moments against measurements.", "The remaining notes are on the crystal's structure and ground state.", "In our tests on five chlorides and bromides, the gap in r²SCAN with a U was up to 1.5 eV too narrow.", "r²SCAN+U+rVV10 can choose the wrong magnetic order, or give one to a crystal that really has none."], "values": {"anisotropy_constant_MJ_per_m3": 0.38, "anisotropy_energy_meV_per_magnetic_atom": 0.59, "easy_axis": "[1 0 0.79]", "hard_axis": "[0.11 −0.67 1]", "direction_is_clear_of_the_known_error": true, "orbital_moments_μB": {"spins along [1 0 0.79]": {"Mn": 0.048, "Br": 0.016}, "spins along [0.09 1 0.79]": {"Mn": 0.018, "Br": 0.009}}}, "structure": {"cell": {"a": 12.07, "b": 7.119, "c": 7.27, "beta": 127.26}, "sites": [["K", "4i", 0.2483, 0, 0.7691], ["Mn", "2a", 0, 0, 0], ["Br", "8j", 0.0234, 0.2446, 0.2638], ["Cl", "4i", 0.2357, 0, 0.1958]], "relaxed_in": "r²SCAN+U+rVV10 (U = 1.7 eV on Mn)", "starting_structure": "a calculated one, made by putting other elements into a structure from the Materials Project or the Crystallography Open Database and relaxing it with the learned potential PET-OMat"}, "ground_state": {"method": "r²SCAN+U+rVV10", "program": "dft", "energy_above_hull_meV_per_atom": 60, "magnetic_order": "antiferromagnetic"}, "notes_on_the_results": {"notes": ["Spin–orbit coupling is added to the collinear state by second variation. In r²SCAN the spin moments within atomic spheres are Mn ±3.06, Br ±0.05 μB. This calculation leaves out the U, so its moments and gap differ from the ground state's. Without spin–orbit coupling, and on a rough k-mesh, the gap is about 0.8 eV.", "The easiest direction is [1 0 0.79]. Spins along [0.09 1 0.79] cost 0.59 meV per magnetic atom more, and along [0.11 −0.67 1], the hardest, 0.65. The barrier between the first two is K = 0.380 MJ/m³. The order has less symmetry than the crystal, and this is for the domain whose spins are reversed by the shortest step along [112] and kept by that along [1 −1 2].", "In meV per magnetic atom, the energy along [0.09 1 0.79] less that along [1 0 0.79] is made of +0.58 from spin–orbit coupling in second variation and +0.00 from the dipolar fields between the atoms (without a sample's shape). Half the change in each element's spin–orbit energy is K +0.00, Mn −0.09, Br +0.68, Cl −0.06. That splits what two elements cause together equally between them, and would add up to the first part if second order were exact.", "Orbital moments are means over a site's atoms, projected on orthogonalised (Löwdin) atomic orbitals, in second variation, and positive where parallel to the atom's spin.", "The dipolar part is summed over the spin density of the run without spin–orbit coupling. It leaves out each atom's field on itself, taking an atom to be all the points that lie nearest to it.", "In its projected form, r²SCAN sees the spin density only along the direction that is being tested, so a tilt of the spins away from that direction has no exchange field.", "The finest k-mesh has 256 points, with a smearing of 0.05 eV. The directions are compared by their free energies at that smearing. The PAW data and the cutoff, of 528 eV, are the defaults of the DFT code."]}, "run_times": {"this_property": ["r²SCAN single point (18 atoms, 32 k-points, spin-polarised): 28 s on 4 vCPUs (Intel Xeon).", "NumPy and SciPy, dipolar sum over the spin density: 11 s on 4 vCPUs (Intel Xeon).", "r²SCAN single point with force-theorem magnetic anisotropy, continued from the converged state, 2 runs (18 atoms, 32 k-points, spin-polarised): 2.0 min and 6.2 min (256-point k-mesh for the non-self-consistent bands) on 4 vCPUs (Intel Xeon).", "Together these used 36 vCPU-minutes."]}}